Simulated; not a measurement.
{"material": "AgMg(110) on WC-ended W₂C(110) (ζ-Fe₂N structure)", "family": "metal films on conducting carbides and nitrides", "design": {"metal": "AgMg(110)", "substrate": "W2C(110):WC"}, "interface": "AgMg(110) on WC-ended W₂C(110) (ζ-Fe₂N structure)", "metal_structure": "caesium chloride", "model": "A clean film on a clean face, at 0 K. It is strained to a common cell with at least six of its atoms to a layer, and never to a smaller one or a multiple of that, even where the two lattices match, so it usually meets the face at many different sites. The work of adhesion is the work to part them, or twice the metal's surface energy if that is less. The contact angle follows from it by the Young–Dupré equation.", "method": "r²SCAN+rVV10 with PAW at 450 eV, in the DFT code. The learned potential PET-MAD searched for the face's reconstruction and the film's placing, and DFT relaxed the lowest that it found, with the ceramic's lower half held and the film's outer layers rigid. There is no dipole correction. Each material's crystal and surface energy, and an insulator's band edges, were calculated once beforehand, and aren't among this design's timed runs.", "check_against_measurements": {"summary": "The work of adhesion was compared with published wetting, mostly read at second hand (Samsonov 1980, Xiao 1996, Nicholas 1998, Frage 2002, and others). Nearly all is of liquid drops, whose works were divided by 0.78, the median ratio of the liquids' measured tensions to the calculated surface energies. Only six pairs on these crystals were scored, too few for a verdict. Changes between Ag, Cu, Co and Ni on TiN were 0.89 J/m² off, against 1.68 for predicting none. The one change of substrate was 2.7 J/m² off, against a single doubtful angle for Co on ZrN, so the least change is supported only for a change of metal. On TiN and TiC, Ag, Cu, Co and Sn came out 0.5 to 1.2 J/m² too high. Pairs that reacted in the laboratory or were disputed were left out, though some are allowed here, such as Co on TiC. The angle was not scored, and the height is unchecked. Those six are all on the rock salt structure. Two that were found later, Cu on Mo₂C and Ag on Ti₂SnC, were missed by 0.1 and 0.2 J/m². The second was calculated to wet fully, so its value is just twice silver's surface energy. The other structures are unchecked, as are films of Sb, Bi and compounds.", "properties": {"work of adhesion": {"bar": "missed, with an error in a change of 1.30 J/m² where at most 0.45 was allowed, on 4 independent changes where 8 were needed", "least_change_taken_as_resolved": "1.5 J/m²"}}}, "warnings": ["This face's ending names its highest atoms, or an ionic crystal's highest cation, which needn't make up its whole outer plane.", "The film is perfectly ordered, and none of its elements is let gather at a face. Its contact angle is only formal."], "work_of_adhesion_J_per_m2": 2.18, "work_to_part_J_per_m2": 2.43, "work_to_part_before_sides_relax_J_per_m2": 2.98, "work_to_part_by_PET_MAD_J_per_m2": 2.11, "given_back_as_sides_relax_J_per_m2": {"film": 0.4, "ceramic": 0.15}, "contact_angle_degrees": 0, "metal_surface_energy_J_per_m2": 1.09, "ceramic_surface_energy_mean_of_both_faces_J_per_m2": 3.34, "first_layer_above_highest_ceramic_atom_angstrom": 1.84, "first_layer_to_nearest_ceramic_atom": {"Ag–W": {"least_angstrom": 2.75, "mean_angstrom": 2.95, "film_atoms": 8, "film_atoms_near_the_least": 6, "near_means_within_angstrom": 0.35}, "Ag–C": {"least_angstrom": 2.22, "mean_angstrom": 2.86, "film_atoms": 8, "film_atoms_near_the_least": 3, "near_means_within_angstrom": 0.35}, "Mg–W": {"least_angstrom": 2.78, "mean_angstrom": 2.86, "film_atoms": 8, "film_atoms_near_the_least": 8, "near_means_within_angstrom": 0.35}, "Mg–C": {"least_angstrom": 2.2, "mean_angstrom": 2.61, "film_atoms": 8, "film_atoms_near_the_least": 6, "near_means_within_angstrom": 0.35}}, "in_the_top_angstrom_of_a_cell_of_the_bare_face": "2 C and 2 W", "area_angstrom2": 119.7, "film_principal_strains": [0.0114, -0.0323], "angle_as_laid_between_film_shortest_in_plane_bond_and_face_shortest_repeat_degrees": 20.3, "k_mesh": [3, 2, 1], "crystals": ["W₂C is indexed in Pbcn, with a = 4.710 Å, b = 6.064 Å, c = 5.195 Å, as DFT relaxed it. It started from the Materials Project's entry mp-2034, which PET-MAD relaxed first.", "AgMg is indexed in Pm-3m, with a = 3.288 Å, as DFT relaxed it. It started from the Crystallography Open Database's entry 1509456, which PET-MAD relaxed first."], "structure_relaxed_by_PET_MAD": {"cell_angstrom": [[-7.679, 5.195, 0.0], [-7.679, -10.39, 0.0], [0.0, 0.0, 30.431]], "elements": ["W", "W", "W", "W", "W", "W", "C", "C", "C", "C", "C", "C", "C", "C", "C", "C", "C", "C", "W", "W", "W", "W", "W", "W", "W", "W", "W", "W", "W", "W", "W", "W", "W", "W", "W", "W", "W", "W", "W", "W", "W", "W", "C", "C", "C", "C", "C", "C", "C", "C", "C", "C", "C", "C", "W", "W", "W", "W", "W", "W", "W", "W", "W", "W", "W", "W", "W", "W", "W", "W", "W", "W", "W", "W", "W", "W", "W", "W", "C", "C", "C", "C", "C", "C", "C", "C", "C", "C", "C", "C", "W", "W", "W", "W", "W", "W", "W", "W", "W", "W", "W", "W", "W", "W", "W", "W", "W", "W", "Mg", "Mg", "Mg", "Mg", "Mg", "Mg", "Mg", "Mg", "Ag", "Ag", "Ag", "Ag", "Ag", "Ag", "Ag", "Ag", "Mg", "Mg", "Mg", "Mg", "Mg", "Mg", "Mg", "Mg", "Ag", "Ag", "Ag", "Ag", "Ag", "Ag", "Ag", "Ag", "Mg", "Mg", "Mg", "Mg", "Mg", "Mg", "Mg", "Mg", "Ag", "Ag", "Ag", "Ag", "Ag", "Ag", "Ag", "Ag", "Mg", "Mg", "Mg", "Mg", "Mg", "Mg", "Mg", "Mg", "Ag", "Ag", "Ag", "Ag", "Ag", "Ag", "Ag", "Ag"], "positions_angstrom": [[-12.321, -3.177, 5.8], [-4.642, 2.018, 5.8], [-4.642, -3.177, 5.8], [-8.481, -4.616, 5.801], [-8.481, -9.812, 5.801], [-8.481, 0.579, 5.801], [-14.22, -3.981, 5.5], [-6.541, 1.214, 5.5], [-6.541, -3.981, 5.5], [-10.38, -3.813, 5.501], [-2.702, 1.382, 5.501], [-10.38, 1.382, 5.501], [-11.707, -1.305, 6.342], [-11.707, -6.5, 6.342], [-4.028, -1.305, 6.342], [-7.867, -1.293, 6.342], [-7.867, -6.488, 6.342], [-7.867, 3.902, 6.342], [-5.946, -5.66, 6.638], [-13.625, -5.66, 6.638], [-5.946, -0.465, 6.638], [-9.785, -2.133, 6.638], [-9.785, -7.328, 6.638], [-2.106, -2.133, 6.638], [-10.972, -4.827, 7.41], [-3.294, 0.368, 7.41], [-10.972, 0.368, 7.41], [-7.132, -8.162, 7.411], [-7.132, 2.228, 7.411], [-7.132, -2.967, 7.411], [-12.086, -2.178, 8.35], [-12.086, -7.373, 8.35], [-4.407, -2.178, 8.35], [-8.247, -0.42, 8.35], [-8.247, -5.616, 8.35], [-0.568, -0.42, 8.35], [-13.316, -4.79, 9.237], [-5.637, 0.405, 9.237], [-5.637, -4.79, 9.237], [-9.476, -3.002, 9.237], [-9.476, -8.198, 9.237], [-9.476, 2.193, 9.237], [-11.383, -3.923, 9.292], [-3.704, 1.272, 9.292], [-3.704, -3.923, 9.292], [-7.544, -9.065, 9.292], [-7.544, 1.325, 9.292], [-7.544, -3.87, 9.292], [-8.715, -1.299, 10.202], [-8.715, -6.494, 10.202], [-1.036, -1.299, 10.202], [-4.876, -6.494, 10.202], [-12.554, -6.494, 10.202], [-4.876, -1.299, 10.202], [-10.644, -0.422, 10.249], [-10.644, -5.617, 10.249], [-2.965, -0.422, 10.249], [-6.804, -7.371, 10.249], [-6.804, 3.019, 10.249], [-6.804, -2.176, 10.249], [-7.969, -4.772, 11.193], [-7.969, -9.972, 11.178], [-7.971, 0.418, 11.188], [-11.795, -3.017, 11.18], [-4.127, 2.182, 11.19], [-4.141, -3.017, 11.181], [-9.237, -2.176, 12.068], [-9.232, -7.361, 12.055], [-9.24, 3.024, 12.054], [-5.401, -5.62, 12.059], [-13.067, -5.624, 12.05], [-5.391, -0.425, 12.061], [-10.373, -4.87, 13.01], [-2.713, 0.372, 12.996], [-10.405, 0.364, 12.997], [-6.533, -8.147, 12.979], [-6.559, 2.256, 13.001], [-6.565, -2.942, 13.016], [-8.464, -3.902, 13.023], [-8.454, -9.09, 12.984], [-8.468, 1.294, 13.002], [-12.285, -3.906, 12.986], [-4.634, 1.311, 13.004], [-4.642, -3.887, 13.002], [-12.038, -1.219, 15.756], [-12.033, -6.432, 15.809], [-4.319, -1.206, 15.739], [-8.215, -1.362, 15.819], [-8.11, -6.596, 15.78], [-8.234, 3.8, 15.671], [-7.646, -0.429, 13.949], [-7.622, -5.633, 13.942], [-7.619, 4.772, 13.906], [-11.446, -2.211, 13.928], [-11.476, -7.363, 13.979], [-3.819, -2.145, 13.908], [-12.853, -4.802, 14.747], [-5.187, 0.468, 14.792], [-5.195, -4.735, 14.787], [-9.003, -3.046, 14.818], [-8.995, -8.23, 14.768], [-9.08, 2.147, 14.772], [-6.17, -7.37, 15.534], [-6.217, 3.012, 15.569], [-6.186, -2.118, 15.622], [-10.085, -0.437, 15.55], [-9.983, -5.729, 15.629], [-2.376, -0.392, 15.554], [-2.175, 1.504, 17.772], [-5.324, 4.314, 17.86], [-3.75, -1.385, 17.873], [-7.56, 0.654, 16.814], [-5.598, -3.968, 17.767], [-9.225, -1.475, 17.985], [-7.601, -6.737, 17.925], [-11.335, -3.384, 16.784], [-5.033, 1.29, 17.73], [-0.761, -1.696, 17.889], [-6.499, -1.406, 18.353], [-2.545, -4.006, 17.909], [-8.52, -4.04, 17.712], [-4.575, -6.427, 18.061], [-10.39, -6.14, 18.356], [-7.336, -9.68, 16.761], [-3.747, 2.518, 20.264], [0.198, -0.057, 20.064], [-5.455, -0.022, 20.348], [-1.742, -2.66, 20.287], [-7.577, -2.746, 20.339], [-3.509, -5.326, 20.3], [-9.23, -5.247, 20.44], [-5.656, -7.938, 20.153], [-2.642, -0.036, 20.199], [-6.58, 2.514, 19.874], [-4.599, -2.724, 20.214], [-8.285, 0.006, 20.139], [-6.415, -5.296, 20.123], [-10.569, -2.917, 19.851], [-8.575, -7.906, 20.237], [-12.265, -5.262, 20.361], [-1.686, 1.199, 22.606], [-5.525, 3.797, 22.606], [-3.606, -1.398, 22.606], [-7.445, 1.199, 22.606], [-5.525, -3.996, 22.606], [-9.365, -1.398, 22.606], [-7.445, -6.594, 22.606], [-11.284, -3.996, 22.606], [-4.565, 1.199, 22.606], [-0.726, -1.398, 22.606], [-6.485, -1.398, 22.606], [-2.646, -3.996, 22.606], [-8.405, -3.996, 22.606], [-4.565, -6.594, 22.606], [-10.324, -6.594, 22.606], [-6.485, -9.191, 22.606], [-3.606, 2.498, 24.931], [0.234, -0.1, 24.931], [-5.525, -0.1, 24.931], [-1.686, -2.697, 24.931], [-7.445, -2.697, 24.931], [-3.606, -5.295, 24.931], [-9.365, -5.295, 24.931], [-5.525, -7.892, 24.931], [-2.646, -0.1, 24.931], [-6.485, 2.498, 24.931], [-4.565, -2.697, 24.931], [-8.405, -0.1, 24.931], [-6.485, -5.295, 24.931], [-10.324, -2.697, 24.931], [-8.405, -7.892, 24.931], [-12.244, -5.295, 24.931]]}, "structure_relaxed_by_DFT": {"cell_angstrom": [[-7.679, 5.195, 0.0], [-7.679, -10.39, 0.0], [0.0, 0.0, 30.431]], "elements": ["W", "W", "W", "W", "W", "W", "C", "C", "C", "C", "C", "C", "C", "C", "C", "C", "C", "C", "W", "W", "W", "W", "W", "W", "W", "W", "W", "W", "W", "W", "W", "W", "W", "W", "W", "W", "W", "W", "W", "W", "W", "W", "C", "C", "C", "C", "C", "C", "C", "C", "C", "C", "C", "C", "W", "W", "W", "W", "W", "W", "W", "W", "W", "W", "W", "W", "W", "W", "W", "W", "W", "W", "W", "W", "W", "W", "W", "W", "C", "C", "C", "C", "C", "C", "C", "C", "C", "C", "C", "C", "W", "W", "W", "W", "W", "W", "W", "W", "W", "W", "W", "W", "W", "W", "W", "W", "W", "W", "Mg", "Mg", "Mg", "Mg", "Mg", "Mg", "Mg", "Mg", "Ag", "Ag", "Ag", "Ag", "Ag", "Ag", "Ag", "Ag", "Mg", "Mg", "Mg", "Mg", "Mg", "Mg", "Mg", "Mg", "Ag", "Ag", "Ag", "Ag", "Ag", "Ag", "Ag", "Ag", "Mg", "Mg", "Mg", "Mg", "Mg", "Mg", "Mg", "Mg", "Ag", "Ag", "Ag", "Ag", "Ag", "Ag", "Ag", "Ag", "Mg", "Mg", "Mg", "Mg", "Mg", "Mg", "Mg", "Mg", "Ag", "Ag", "Ag", "Ag", "Ag", "Ag", "Ag", "Ag"], "positions_angstrom": [[-12.321, -3.177, 5.8], [-4.642, 2.018, 5.8], [-4.642, -3.177, 5.8], [-8.481, -4.616, 5.801], [-8.481, -9.812, 5.801], [-8.481, 0.579, 5.801], [-14.22, -3.981, 5.5], [-6.541, 1.214, 5.5], [-6.541, -3.981, 5.5], [-10.38, -3.813, 5.501], [-2.702, 1.382, 5.501], [-10.38, 1.382, 5.501], [-11.707, -1.305, 6.342], [-11.707, -6.5, 6.342], [-4.028, -1.305, 6.342], [-7.867, -1.293, 6.342], [-7.867, -6.488, 6.342], [-7.867, 3.902, 6.342], [-5.946, -5.66, 6.638], [-13.625, -5.66, 6.638], [-5.946, -0.465, 6.638], [-9.785, -2.133, 6.638], [-9.785, -7.328, 6.638], [-2.106, -2.133, 6.638], [-10.972, -4.827, 7.41], [-3.294, 0.368, 7.41], [-10.972, 0.368, 7.41], [-7.132, -8.162, 7.411], [-7.132, 2.228, 7.411], [-7.132, -2.967, 7.411], [-12.086, -2.178, 8.35], [-12.086, -7.373, 8.35], [-4.407, -2.178, 8.35], [-8.247, -0.42, 8.35], [-8.247, -5.616, 8.35], [-0.568, -0.42, 8.35], [-13.316, -4.79, 9.237], [-5.637, 0.405, 9.237], [-5.637, -4.79, 9.237], [-9.476, -3.002, 9.237], [-9.476, -8.198, 9.237], [-9.476, 2.193, 9.237], [-11.383, -3.923, 9.292], [-3.704, 1.272, 9.292], [-3.704, -3.923, 9.292], [-7.544, -9.065, 9.292], [-7.544, 1.325, 9.292], [-7.544, -3.87, 9.292], [-8.715, -1.299, 10.202], [-8.715, -6.494, 10.202], [-1.036, -1.299, 10.202], [-4.876, -6.494, 10.202], [-12.554, -6.494, 10.202], [-4.876, -1.299, 10.202], [-10.644, -0.422, 10.249], [-10.644, -5.617, 10.249], [-2.965, -0.422, 10.249], [-6.804, -7.371, 10.249], [-6.804, 3.019, 10.249], [-6.804, -2.176, 10.249], [-7.97, -4.773, 11.164], [-7.972, -9.97, 11.151], [-7.983, 0.422, 11.164], [-11.8, -3.022, 11.152], [-4.134, 2.179, 11.165], [-4.142, -3.019, 11.159], [-9.256, -2.143, 12.09], [-9.251, -7.337, 12.066], [-9.254, 3.051, 12.076], [-5.411, -5.648, 12.078], [-13.088, -5.648, 12.067], [-5.423, -0.452, 12.081], [-10.382, -4.826, 13.004], [-2.715, 0.386, 12.981], [-10.41, 0.392, 13.011], [-6.546, -8.165, 12.972], [-6.564, 2.238, 12.989], [-6.562, -2.973, 13.006], [-8.482, -3.896, 12.993], [-8.478, -9.087, 12.962], [-8.488, 1.304, 12.99], [-12.314, -3.912, 12.963], [-4.648, 1.296, 12.98], [-4.653, -3.894, 12.992], [-12.04, -1.26, 15.742], [-11.994, -6.48, 15.824], [-4.298, -1.226, 15.738], [-8.164, -1.343, 15.835], [-8.088, -6.539, 15.77], [-8.227, 3.844, 15.682], [-7.653, -0.452, 13.883], [-7.634, -5.671, 13.865], [-7.642, 4.73, 13.847], [-11.487, -2.166, 13.851], [-11.49, -7.348, 13.914], [-3.835, -2.11, 13.855], [-12.811, -4.83, 14.737], [-5.158, 0.485, 14.793], [-5.168, -4.76, 14.781], [-8.956, -3.022, 14.803], [-8.951, -8.228, 14.758], [-9.054, 2.188, 14.759], [-6.184, -7.4, 15.503], [-6.188, 3.047, 15.534], [-6.184, -2.077, 15.572], [-10.059, -0.526, 15.499], [-9.993, -5.75, 15.571], [-2.387, -0.373, 15.52], [-2.144, 1.466, 17.718], [-5.362, 4.308, 17.874], [-3.722, -1.371, 17.862], [-7.559, 0.688, 16.777], [-5.623, -3.916, 17.733], [-9.217, -1.457, 17.979], [-7.572, -6.74, 17.902], [-11.284, -3.35, 16.746], [-4.995, 1.339, 17.696], [-0.748, -1.675, 17.874], [-6.48, -1.36, 18.272], [-2.572, -3.987, 17.766], [-8.565, -4.058, 17.646], [-4.554, -6.363, 17.987], [-10.392, -6.224, 18.254], [-7.308, -9.719, 16.655], [-3.747, 2.502, 20.196], [0.208, -0.066, 20.055], [-5.436, -0.02, 20.288], [-1.748, -2.68, 20.216], [-7.549, -2.749, 20.26], [-3.504, -5.299, 20.228], [-9.225, -5.241, 20.33], [-5.626, -7.927, 20.088], [-2.61, -0.043, 20.141], [-6.603, 2.497, 19.852], [-4.601, -2.727, 20.165], [-8.261, -0.006, 20.135], [-6.381, -5.288, 20.085], [-10.546, -2.859, 19.891], [-8.559, -7.922, 20.194], [-12.199, -5.251, 20.319], [-1.692, 1.212, 22.542], [-5.532, 3.81, 22.542], [-3.612, -1.385, 22.542], [-7.451, 1.212, 22.542], [-5.532, -3.983, 22.542], [-9.371, -1.385, 22.542], [-7.451, -6.58, 22.542], [-11.291, -3.983, 22.542], [-4.572, 1.212, 22.542], [-0.732, -1.385, 22.542], [-6.492, -1.385, 22.542], [-2.652, -3.983, 22.542], [-8.411, -3.983, 22.542], [-4.572, -6.58, 22.542], [-10.331, -6.58, 22.542], [-6.492, -9.178, 22.542], [-3.612, 2.511, 24.867], [0.227, -0.086, 24.867], [-5.532, -0.086, 24.867], [-1.692, -2.684, 24.867], [-7.451, -2.684, 24.867], [-3.612, -5.281, 24.867], [-9.371, -5.281, 24.867], [-5.532, -7.879, 24.867], [-2.652, -0.086, 24.867], [-6.492, 2.511, 24.867], [-4.572, -2.684, 24.867], [-8.411, -0.086, 24.867], [-6.492, -5.282, 24.867], [-10.331, -2.684, 24.867], [-8.411, -7.879, 24.867], [-12.251, -5.282, 24.867]]}, "work_of_adhesion_is_capped": "The calculated work to part is larger than the metal's own work of cohesion, so the work of adhesion is the latter. The work to part is the interface's, and a margin of under about 0.1 J/m² doesn't settle which would break first.", "run_times": ["search of a film's placings with PET-MAD (172 atoms): 154 s on 16 vCPUs (Intel Xeon).", "r²SCAN+rVV10 relaxation of a slab, 5 runs (64 to 172 atoms): 33 to 1,396 s each on 16 vCPUs (AMD EPYC, Intel Xeon)."]}